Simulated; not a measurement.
{"formula": "Bi2(SeO3)2(SeO4)", "space_group": "C2/c", "property": "Seebeck coefficient against doping and temperature", "of": {"carriers": "holes"}, "method": {"name": "Boltzmann equation at a constant relaxation time, on HSE06's bands with spin–orbit coupling, as our own script fitted them to its levels and r²SCAN's", "program": "The DFT code and BoltzTraP2 26.3.1"}, "notes": ["BoltzTraP2 interpolated the bands from 98 k-points that symmetry leaves distinct, and misses further points near the edges by about 4 meV.", "Each mass is that of one parabolic band with as many holes and the same conductivity or Seebeck coefficient.", "The values without an axis are for grains of all orientations side by side. In so low a symmetry the axes are the conductivity's principal ones, which are found anew at each doping and temperature.", "While one sign of carrier conducts, the coefficient depends on how the relaxation time changes with energy, and not on its length. The second set of values has scattering in proportion to the density of states, which in doped crystals missed measurements by more, nearly always falling short, and sometimes had the wrong sign.", "Doping only moves the Fermi level in the static crystal's bands, which is crude at 10²¹ per cm³. Phonon drag and polarons are left out, and whether the crystal can be so doped or so heated isn't calculated.", "The remaining notes are on the crystal's structure and ground state.", "With spin–orbit coupling a gap in r²SCAN is usually too narrow, so it needn't be nearer the real one than the gap without."], "caution": "Some of these results are doubtful; see the notes after them.", "structure": {"cell": {"a": 15.994, "b": 7.568, "c": 8.089, "beta": 112.99}, "sites": [["Bi", "8f", 0.18, 0.1536, 0.1505], ["Se", "4e", 0, 0.8911, 0.25], ["Se", "8f", 0.1261, 0.4271, 0.4675], ["O", "8f", 0.0196, 0.2282, 0.9318], ["O", "8f", 0.0927, 0.0121, 0.305], ["O", "8f", 0.1294, 0.3747, 0.2654], ["O", "8f", 0.1914, 0.2711, 0.6112], ["O", "8f", 0.2053, 0.3995, 0.0185]], "relaxed_in": "r²SCAN", "starting_structure": "a measured one from the Crystallography Open Database"}, "values": {"net_doping_per_cm3": [1e+18, 1e+19, 1e+20, 1e+21], "seebeck_coefficient_microvolt_per_K": {"300 K": [661, 463, 270, 104], "600 K": [749, 551, 353, 160], "900 K": [792, 593, 395, 200]}, "seebeck_coefficient_with_scattering_by_density_of_states_microvolt_per_K": {"300 K": [587, 389, 194, 23], "600 K": [691, 493, 296, 108], "900 K": [752, 554, 356, 167]}, "seebeck_coefficient_by_axis_microvolt_per_K": {"best conducting": {"300 K": [655, 457, 263, 98], "600 K": [744, 546, 348, 155], "900 K": [786, 587, 389, 193]}, "second": {"300 K": [672, 474, 280, 109], "600 K": [756, 558, 360, 167], "900 K": [806, 607, 410, 216]}, "third": {"300 K": [666, 468, 275, 111], "600 K": [753, 555, 357, 163], "900 K": [790, 592, 394, 196]}}, "conductivity_over_relaxation_time_1e18_per_ohm_m_s": {"300 K": [0.0072, 0.072, 0.67, 4.3], "600 K": [0.0033, 0.033, 0.32, 2.6], "900 K": [0.0022, 0.022, 0.21, 1.9]}, "conductivity_over_relaxation_time_by_axis_1e18_per_ohm_m_s": {"best conducting": {"300 K": [0.012, 0.12, 1.1, 6.8], "600 K": [0.0052, 0.052, 0.51, 4.0], "900 K": [0.0033, 0.033, 0.33, 2.9]}, "second": {"300 K": [0.0049, 0.049, 0.47, 3.2], "600 K": [0.0024, 0.024, 0.23, 1.9], "900 K": [0.0016, 0.016, 0.16, 1.5]}, "third": {"300 K": [0.0048, 0.048, 0.45, 3.0], "600 K": [0.0023, 0.023, 0.22, 1.8], "900 K": [0.0015, 0.015, 0.15, 1.3]}}, "fermi_level_below_the_valence_band_top_eV": {"300 K": [-0.14, -0.08, -0.02, 0.05], "600 K": [-0.36, -0.24, -0.12, 0.01], "900 K": [-0.59, -0.41, -0.24, -0.05]}, "conductivity_mass_in_electron_masses": {"300 K": [3.9, 3.9, 4.2, 6.5], "600 K": [8.6, 8.6, 8.8, 11], "900 K": [13, 13, 13, 15]}, "seebeck_mass_in_electron_masses": {"300 K": [3.7, 3.7, 3.7, 3.8], "600 K": [3.6, 3.6, 3.6, 3.4], "900 K": [3.4, 3.4, 3.3, 3.2]}, "highest_power_factor_over_relaxation_time_1e10_W_per_m_K2_s": {"300 K": 6.1, "600 K": 6.9, "900 K": 7.4}, "doping_at_that_power_factor_per_cm3": {"300 K": 3e+20, "600 K": 7e+20, "900 K": 1e+21}, "seebeck_coefficient_at_that_power_factor_microvolt_per_K": {"300 K": 178, "600 K": 195, "900 K": 200}, "gap_of_these_bands_eV": 4.46}, "ground_state": {"method": "r²SCAN", "program": "dft", "energy_above_hull_meV_per_atom": 0, "magnetic_order": "none"}, "notes_on_the_results": {"notes": ["The bands are r²SCAN's, corrected by a fit to HSE06's own levels at 48 k-points. Near the edges the fit misses a point that is left out of it by about 8 meV, on average.", "The bands have a gap of 4.46 eV, against a gap of 3.62 eV in r²SCAN with spin–orbit coupling.", "Within 0.3 eV of their top, the valence bands have maxima at a point near k = (0.17, 0, 0.27) (2 valleys), at the zone-boundary point k = (0.5, 0.5, 0) (one valley, 0.10 eV lower) and at Γ (one valley, 0.22 eV lower). Here k is in the reciprocal axes of the conventional cell. Valleys with a barrier of under 15 meV between them count as one.", "The highest power factor is sought among the dopings of 10¹⁷ to 10²¹ per cm³ that give the coefficient the carriers' own sign, and leave the Fermi level within 0.5 eV of the gap. At 900 K it is still rising at one of those limits.", "The remaining notes are on the crystal's structure and ground state.", "The ground state's band edges weren't searched for again with spin–orbit coupling, so its gap with that may be too wide.", "Without spin–orbit coupling, a wide gap in r²SCAN of an oxide of Bi is typically within about 10% of the measured edge of absorption."], "on_the_method": {"known_error": "In our only tests with gaps over 1 eV in r²SCAN, on three oxides and TiCoSb, whose gaps reach 2.2 eV, it fell short of all 14 measured coefficients, typically by a third."}}, "run_times": {"this_property": ["r²SCAN+SOC single point with band energies, 7 runs (30 atoms, 3×3×3 k-mesh): from 23 s (bands at 5 k-points) to 74 s (bands at 42 k-points) on 16 vCPUs, summing to 4.8 min.", "Gaussian-process model of a hybrid's correction to the bands, 4 runs: 1 to 3 s each on 4 vCPUs (AMD EPYC), summing to 8 s.", "HSE06+SOC single point with band energies, 7 runs (30 atoms, 12 k-points, bands at 6 k-points, light settings): 2.6 to 3.2 min each on 32 vCPUs (AMD EPYC), summing to 20 min.", "BoltzTraP2, band interpolation and Boltzmann transport (30 atoms, 16 bands, 98 irreducible k-points): 5 s on 4 vCPUs (AMD EPYC).", "BoltzTraP2, band interpolation and search for valleys (30 atoms, 16 bands, 98 irreducible k-points): 2 s on 4 vCPUs (Intel Xeon).", "Together these used 12 vCPU-hours."]}}